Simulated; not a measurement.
{"formula": "K4Ni3O6", "space_group": "P1", "property": "relaxed structure and formation energy", "method": {"name": "r²SCAN+U (U = 2.4 eV on Ni)", "program": "dft", "known_error": "On oxides and halides with a U in our tests, it missed measured formation enthalpies by 0.03 eV per atom and volumes by 1% on average. Its competing phases and elements may have used any of our builds. Put on one zero, their energies agreed within 0.13 meV per atom in nine of ten, but about one magnetic run in fifty ended in another state."}, "notes": ["A learned potential took the relaxation's first steps, and DFT finished it. No distortion of lower symmetry was looked for, except any that an order of spins or orbitals brings, so the crystal may be unstable against one.", "The hull is built from a list of measured and predicted phases of these elements, in the same method. Most of those were relaxed by a learned potential and then loosely by DFT, which in a few left the potential's cell as it was.", "The energies of the metals with a U, and of O₂, F₂ and Cl₂, each have a shift that is fitted to measured formation enthalpies.", "A label such as K1 counts that element's sites, in the structure's order.", "The formation energy is relative to bcc K, Ni's fitted energy and O₂'s fitted energy.", "Its gap is called direct or indirect in the zone of the magnetic cell, which is twice as large as the crystal's primitive cell and folds its bands.", "In our tests on oxides, the gap in r²SCAN with a U missed measured ones by 0.5 eV on average, and was about as often too wide as too narrow.", "r²SCAN+U can choose the wrong magnetic order, or give one to a crystal that really has none.", "With a U, an order of the d orbitals can distort a crystal far more than it really does."], "caution": "Some of these results are doubtful; see the notes after them.", "values": {"formation_energy_eV_per_atom": -1.308, "energy_above_hull_meV_per_atom": 1, "band_gap_eV": 0.86, "gap_is_direct": false, "least_direct_gap_eV": 0.9, "density_g_per_cm3": 3.37, "volume_Å3_per_atom": 16.24, "magnetic_order": "antiferromagnetic", "kind_of_order_is_decided_in_this_method": true, "net_moment_μB_per_formula_unit": 0.0, "dimensions_of_bonding": 3, "is_polar": true, "nearest_neighbours_Å": {"Ni–O": 1.77, "K–O": 2.62}, "neighbours": {"K1 and K4": "6 O at 2.68 to 2.88 Å", "K2": "6 O (4 at 2.62 to 2.69 and 2 at 3.10 to 3.18 Å)", "K3": "6 O (4 at 2.62 to 2.68 and 2 at 3.30 to 3.32 Å) and 4 Ni (1 at 3.24, 2 at 3.30 and 1 at 3.39 Å)", "Ni1": "4 O (1 at 1.85 and 3 at 1.86 Å) and 1 Ni at 2.59 Å [NiO₄ square, angles 82 to 98°]", "Ni2": "4 O at 1.78 to 1.88 Å and 2 Ni at 2.59 Å [NiO₄ square, angles 83 to 96°]", "Ni3": "4 O at 1.77 to 1.89 Å and 1 Ni at 2.59 Å [NiO₄ square, angles 83 to 96°]", "O1, O3, O4 and O6": "2 Ni at 1.78 to 1.89 Å (88 to 91° apart) and 4 K at 2.62 to 2.88 Å", "O2 and O5": "2 Ni at 1.77 to 1.86 Å (95 to 98° apart) and 4 K (2 at 2.62 to 2.66 and 2 at 3.10 to 3.32 Å)"}, "shortest_distances_of_other_pairs_Å": {"K–K": 3.22, "K–Ni": 3.22}, "lowest_mixture_of_other_formulas": [{"formula": "K3Ni2O4", "space_group": "P2_1/m", "share_of_atoms": 0.692, "formation_energy_eV_per_atom": -1.326, "structure_is_from": "the Materials Project"}, {"formula": "KNiO2", "space_group": "P-1", "share_of_atoms": 0.308, "formation_energy_eV_per_atom": -1.268, "structure_is_from": "our own calculations"}], "energy_above_that_mixture_meV_per_atom": 1}, "structure": {"cell": {"a": 5.387, "b": 5.428, "c": 7.769, "alpha": 89.03, "beta": 88.28, "gamma": 68.44}, "sites": [["K", "1a", 0, 0, 0], ["K", "1a", 0.0225, 0.0316, 0.5078], ["K", "1a", 0.6586, 0.672, 0.2611], ["K", "1a", 0.6993, 0.7037, 0.7784], ["Ni", "1a", 0.3012, 0.3093, 0.223], ["Ni", "1a", 0.3516, 0.3512, 0.8925], ["Ni", "1a", 0.375, 0.3902, 0.5608], ["O", "1a", 0.0801, 0.4804, 0.0439], ["O", "1a", 0.1285, 0.5504, 0.3958], ["O", "1a", 0.2178, 0.6254, 0.7295], ["O", "1a", 0.48, 0.0749, 0.0479], ["O", "1a", 0.5269, 0.1497, 0.4003], ["O", "1a", 0.6168, 0.2207, 0.7354]], "relaxed_in": "r²SCAN+U (U = 2.4 eV on Ni)", "before_relaxation": {"source": "a calculated one from the Materials Project", "space_group": "C2/m", "cell": {"a": 8.917, "b": 6.066, "c": 7.813, "beta": 91.09}, "sites": [["K", "4i", 0.319, 0, 0.6262], ["K", "4i", 0.3474, 0, 0.1052], ["Ni", "2a", 0, 0, 0], ["Ni", "4i", 0.0363, 0, 0.3313], ["O", "4h", 0, 0.1984, 0.5], ["O", "8j", 0.0654, 0.2001, 0.1599]]}}, "notes_on_the_results": {"notes": ["The crystal's relaxation began in space group C2/m with 13 atoms in the primitive cell, and didn't keep that symmetry.", "Through its 4 O, each Ni shares edges with 2 Ni. That count leaves out K.", "Another structure of this formula, one from the Materials Project in space group C2, is level with the crystal, and has nearly the same volume.", "Occupations of the d shells' natural orbitals, out of 1 for each spin, with U = 2.4 eV on Ni: Ni2, majority 1.00 × 2, 0.99, 0.96, 0.59 and minority 1.00, 0.99, 0.95, 0.45, 0.31; Ni1, majority 1.00 × 2, 0.99, 0.92, 0.39 and minority 0.99 × 2, 0.93, 0.91, 0.39; Ni3, majority 1.00 × 2, 0.99, 0.95, 0.57 and minority 1.00 × 2, 0.95, 0.44, 0.36.", "The electrons with a U may settle in several states, and this is the lowest that a search found in this cell. The orbitals with a U have less symmetry than the starting structure, and the atoms were free to follow."]}, "run_times": {"relaxation_and_ground_state": ["r²SCAN+U single point, 11 runs: from 15 s (13 atoms, 48 k-points, spin-polarised) to 78 s (13 atoms, 192 k-points, spin-polarised) on 4 vCPUs, summing to 7.0 min.", "r²SCAN+U single point, 20 runs (spin-polarised): from 13 s (13 atoms, 90 k-points, light settings) to 61 s (26 atoms, 96 k-points) on 16 vCPUs (AMD EPYC), summing to 11 min.", "r²SCAN+U search for the lowest filling of the orbitals, 4 runs (spin-polarised, light settings): from 48 s (26 atoms, 12 k-points) to 4.4 min (13 atoms, 16 k-points) on 4 vCPUs, summing to 11 min.", "r²SCAN+U relaxation, 4 runs (13 atoms): from 1.9 min (90 k-points, 8 steps) to 5.5 min (90 k-points, spin-polarised, 8 steps) on 4 vCPUs, summing to 13 min.", "r²SCAN+U relaxation (13 atoms, 196 k-points, spin-polarised, 2 steps): 4 s on one H100 GPU.", "r²SCAN+U relaxation, 4 runs (13 atoms): from 27 s (196 k-points, 5 steps) to 2.9 min (192 k-points, spin-polarised, 7 steps) on 16 vCPUs, summing to 4.4 min.", "r²SCAN+U single point, 6 runs (spin-polarised, light settings): from 28 s (26 atoms, 60 k-points) to 49 s (13 atoms, 120 k-points) on 16 vCPUs (Intel Xeon), summing to 3.7 min.", "r²SCAN+U single point with band energies, 2 runs (26 atoms, 96 k-points, spin-polarised): 3.3 min (bands at 44 k-points) and 3.4 min (bands at 185 k-points) on 16 vCPUs (Intel Xeon).", "Together these used 9.0 vCPU-hours and 4 s of an H100."]}}